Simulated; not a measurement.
{"material": "amorphous Ge₁₁Te₇₁Se₁₈", "family": "infrared chalcogenide glasses", "design": {"base": "Te", "second": "Se", "second_percent": 18, "third": "Ge", "third_percent": 11, "fourth": null, "fourth_percent": 0}, "nominal_atomic_percent": {"Ge": 11.0, "Se": 18.0, "Te": 71.0}, "method": "One cell of this glass, which learned potentials quenched from the melt and DFT then relaxed. One cell's values scatter about the glass's. The melts were cooled under a load, which was chosen to bring six trial glasses near their measured densities. So fast a quench leaves more disorder than a real glass has, and the composition may really crystallise or unmix. VASP then calculated the cells in r²SCAN+rVV10 at one k-point, without spin. A cell counts as relaxed if no force is over 0.15 eV/Å. A learned potential proposes how the ions follow a strain or a field, and directions in which it slides are pinned. That can leave one cell's modulus a fifth too high. The moduli are Voigt's averages, an upper bound. Neighbours are counted within 0.4 Å of the sum of their covalent radii but not across four-membered rings, and their means are over the atoms. The mean bond length averages each kind of bond's median. The formation energy is from the elements' crystals and molecules, whose runs had their own cutoff and k-meshes, with no correction. The electrons' responses are plain r²SCAN's. The spectrum is of independent electrons on a finer mesh, with the empty bands raised by HSE06's shift. Tauc's line is fitted where α is 100,000 to 400,000 per cm. The index is at 1550 nm, from that spectrum alone. The index leaves out the defects' absorption, below the Tauc gap or under 0.25 eV in r²SCAN. A nearly gapless cell's index can be a fifth from the others'.", "check_against_measurements": {"summary": "Against measurements on chalcogenide films and glasses, this method's mean error, and its root-mean-square error in a change, were: density 3% low and 4% (32 cases, and 1 with no value); Young's modulus 14% low and 20% (32 cases); index 7% high and 11% (18 cases); dielectric constant κ 4% high and 24% (8 cases, and 2 with no value); Tauc gap 22% low and 29% (27 cases). Over amorphous materials of all sorts, they were 1% high and 2% for 50 bond lengths, and 1% high and 13% for 53 coordination numbers. Between like materials the Tauc gap did no better than predicting no change. There were too few cases to judge dielectric constant κ. No formation energy or thermal conductivity was compared.", "properties": {"density": {"bar": "met", "least_change_taken_as_resolved": "10%"}, "Young's modulus": {"bar": "missed, with an error in a change of 20%, against a bar of 13% and 44% for predicting no change", "least_change_taken_as_resolved": "22%"}, "refractive index": {"bar": "missed, with an error in a change of 11%, against a bar of 3.5% and 22% for predicting no change", "least_change_taken_as_resolved": "13%"}, "mean bond length": {"bar": "missed, with an error in a change of 2.7% among films, against a bar of 2% and 22% for predicting no change", "least_change_taken_as_resolved": "4%"}, "mean coordination number": {"bar": "missed, with an error in a change of 13% (15% among films), against a bar of 10% and 69% for predicting no change", "least_change_taken_as_resolved": "17%"}}, "failed": {"Tauc gap, between like materials": "an error in a change of 29%, against a bar of 9% and 24% for predicting no change"}}, "atoms_in_the_cell": {"Ge": 11, "Se": 18, "Te": 71}, "density_g_per_cm3": 5.351, "youngs_modulus_gpa": 17.327, "mean_coordination": 2.34, "mean_bond_length_angstrom": 2.691, "formation_energy_ev_per_atom": 0.055, "refractive_index": 4.328, "tauc_gap_ev": 0.643, "bulk_modulus_gpa": 14.254, "shear_modulus_gpa": 6.678, "hse06_gap_between_levels_at_gamma_ev": 0.279, "failures": ["It gave no response to a field. Its gap in r²SCAN is under 0.25 eV, which is too narrow for a finite field."], "structure_from_the_learned_potential": {"cubic_cell_side_angstrom": 15.144, "positions_angstrom": {"Ge": [[3.909, 12.383, 14.859], [3.214, 0.469, 12.901], [3.554, 5.953, 2.889], [4.201, 12.286, 11.419], [13.538, 10.52, 5.729], [6.985, 7.329, 1.59], [14.306, 2.055, 4.938], [1.13, 11.834, 7.477], [10.438, 8.829, 0.965], [13.876, 2.812, 8.658], [1.855, 1.471, 3.665]], "Se": [[1.266, 3.052, 5.386], [4.441, 14.716, 14.76], [2.493, 13.743, 7.207], [15.132, 10.19, 4.02], [2.645, 11.678, 1.624], [13.874, 5.051, 7.955], [13.2, 11.264, 12.217], [13.263, 11.719, 9.863], [3.915, 2.696, 12.92], [3.597, 10.512, 9.979], [12.486, 2.123, 10.438], [0.45, 14.874, 9.819], [1.301, 5.919, 2.026], [2.461, 11.989, 13.026], [13.139, 1.348, 6.887], [14.1, 12.554, 6.817], [3.348, 6.144, 5.244], [11.274, 10.722, 5.021]], "Te": [[2.152, 9.907, 5.939], [6.154, 12.391, 2.991], [7.884, 6.654, 14.351], [8.284, 2.291, 0.033], [10.659, 8.861, 10.502], [10.384, 13.811, 6.903], [9.697, 6.971, 4.213], [15.082, 8.9, 14.911], [7.92, 12.669, 5.307], [8.894, 2.703, 8.438], [10.156, 1.347, 5.724], [6.144, 13.054, 7.303], [12.543, 13.441, 13.353], [11.593, 1.301, 2.196], [1.465, 7.047, 10.79], [7.085, 5.233, 3.22], [2.291, 8.489, 13.485], [9.28, 3.217, 2.473], [12.991, 14.708, 9.936], [9.935, 13.332, 9.744], [6.52, 0.872, 7.419], [3.042, 5.925, 14.483], [12.273, 10.577, 1.12], [10.427, 3.425, 13.857], [0.572, 0.326, 12.923], [13.199, 3.591, 3.091], [11.078, 8.512, 7.771], [1.415, 3.979, 13.296], [10.131, 5.291, 8.057], [8.396, 9.347, 2.581], [13.823, 8.502, 7.342], [14.295, 5.604, 14.402], [4.12, 4.591, 9.872], [11.357, 13.078, 4.022], [4.493, 8.099, 1.631], [4.823, 3.844, 2.047], [4.162, 0.317, 3.977], [5.135, 6.395, 11.801], [7.451, 14.387, 10.358], [5.993, 9.02, 5.015], [9.409, 6.375, 11.032], [4.817, 9.999, 7.377], [9.987, 12.814, 1.234], [5.918, 10.748, 14.725], [15.04, 14.911, 3.961], [9.794, 13.079, 13.432], [7.895, 7.652, 6.511], [5.942, 5.726, 7.984], [1.542, 2.571, 1.312], [7.581, 14.268, 1.595], [6.676, 12.002, 12.314], [13.432, 8.141, 2.964], [3.98, 14.733, 10.535], [1.347, 5.247, 8.5], [7.013, 7.697, 10.261], [3.107, 13.056, 4.776], [12.955, 5.546, 12.017], [0.374, 0.136, 0.544], [8.715, 1.101, 12.121], [11.351, 6.452, 1.613], [10.963, 4.675, 5.449], [4.669, 4.099, 6.065], [14.9, 5.99, 4.153], [9.172, 9.034, 13.837], [12.489, 1.688, 14.712], [0.36, 11.638, 0.491], [7.561, 3.296, 10.806], [0.91, 11.112, 9.966], [14.013, 7.839, 10.86], [7.484, 1.409, 4.903], [1.171, 2.293, 9.36]]}}, "structure_relaxed_by_dft": {"cubic_cell_side_angstrom": 15.184, "positions_angstrom": {"Ge": [[3.799, 12.519, 14.823], [3.178, 0.628, 12.896], [3.489, 6.097, 3.12], [4.119, 12.516, 11.429], [13.497, 10.491, 6.048], [6.944, 7.487, 1.658], [14.477, 2.086, 4.85], [1.047, 12.055, 7.489], [10.438, 9.003, 0.984], [13.843, 2.82, 8.601], [2.093, 1.488, 3.718]], "Se": [[1.365, 3.093, 5.383], [4.423, 14.836, 14.707], [2.379, 13.974, 7.199], [14.99, 10.349, 4.178], [2.496, 11.914, 1.568], [14.044, 5.059, 7.884], [13.329, 11.256, 12.282], [13.204, 11.842, 9.907], [3.981, 2.844, 13.02], [3.532, 10.732, 9.976], [12.159, 2.227, 10.131], [0.15, 14.904, 9.923], [1.261, 6.159, 2.209], [2.33, 12.217, 12.999], [13.271, 1.36, 6.762], [14.004, 12.662, 6.89], [3.309, 6.262, 5.446], [11.172, 10.541, 5.545]], "Te": [[1.934, 10.141, 5.82], [5.944, 12.207, 2.842], [8.017, 6.742, 14.558], [8.258, 2.12, 14.941], [10.752, 8.626, 10.617], [10.51, 13.958, 6.402], [9.698, 6.979, 4.15], [14.98, 8.969, 14.791], [7.591, 12.64, 5.187], [9.06, 2.358, 8.443], [10.345, 1.426, 5.545], [5.987, 12.663, 7.345], [12.615, 13.4, 13.422], [11.661, 1.381, 2.117], [1.525, 6.922, 10.804], [7.171, 5.337, 3.221], [2.245, 8.573, 13.593], [9.334, 3.222, 2.146], [12.729, 14.657, 9.985], [10.017, 12.697, 9.922], [6.601, 1.647, 7.185], [3.139, 6.169, 14.769], [12.279, 10.71, 1.42], [10.446, 3.36, 13.759], [0.5, 0.57, 12.973], [13.303, 3.668, 3.067], [11.3, 8.103, 7.879], [1.556, 4.206, 13.432], [10.196, 5.106, 8.032], [8.428, 9.449, 2.633], [14.066, 8.552, 7.707], [14.399, 5.65, 14.58], [4.327, 4.461, 9.824], [11.353, 12.597, 4.011], [4.43, 8.239, 1.809], [4.728, 4.045, 2.105], [4.413, 0.471, 4.374], [5.394, 5.968, 11.972], [7.615, 14.086, 10.024], [6.077, 9.026, 5.074], [9.777, 6.11, 11.258], [4.876, 9.977, 7.372], [9.603, 13.04, 0.951], [5.727, 10.793, 14.638], [0.109, 14.954, 3.909], [9.85, 12.882, 13.23], [8.129, 7.8, 6.505], [6.102, 5.802, 8.06], [1.878, 2.48, 1.302], [7.277, 14.32, 1.607], [6.596, 12.031, 12.202], [13.369, 8.062, 3.005], [3.955, 14.956, 10.546], [1.437, 5.128, 8.531], [7.262, 7.402, 10.594], [3.275, 13.196, 4.868], [13.13, 5.15, 12.18], [0.321, 0.228, 0.555], [8.681, 0.727, 12.007], [11.357, 6.551, 1.511], [11.181, 4.778, 5.433], [4.771, 4.168, 6.187], [14.895, 5.991, 4.294], [9.158, 9.163, 13.887], [12.531, 1.684, 14.65], [0.213, 11.701, 0.471], [7.646, 3.018, 10.806], [0.893, 11.234, 9.954], [14.06, 7.514, 10.993], [7.762, 1.969, 4.596], [1.023, 2.234, 9.507]]}}, "run_times": ["melt and quench on a learned NEP in LAMMPS, and an anneal on PET-MAD-S 1.6, 6 runs (100 atoms): 720 to 856 s each on 4 vCPUs (AMD EPYC).", "r²SCAN+rVV10 relaxation in VASP, 6 runs (100 atoms): 771 to 2,138 s each on 16 vCPUs (AMD EPYC, Intel Xeon).", "a step, with no result, 4 runs: 117 to 9,683 s each on 16 vCPUs (AMD EPYC, Intel Xeon).", "r²SCAN+rVV10 elastic constants in VASP, 6 runs (100 atoms): 1,116 to 2,487 s each on 16 vCPUs (AMD EPYC, Intel Xeon).", "HSE06 levels in VASP, 4 runs (100 atoms): 182 to 342 s each on 16 vCPUs (AMD EPYC, Intel Xeon).", "r²SCAN optical spectrum in VASP, 4 runs (100 atoms): 565 to 1,381 s each on 16 vCPUs (AMD EPYC, Intel Xeon)."]}